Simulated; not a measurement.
{"formula": "Y2Cu4Ga3Sn", "space_group": "P-4m2", "property": "Bader charges", "method": {"name": "r²SCAN, with Bader's analysis of the density", "program": "our DFT code", "known_error": "In our tests on over 100 crystals, our DFT code's and VASP's mean charges of an element differed by 0.01 e in the median, and by about 0.3 e at most, in perchlorates, where our DFT code's match a calculation with all the electrons."}, "notes": ["Sites are numbered by element in the order of the structure's list, and are given only where an element's atoms differ by 0.05 e or more.", "A Bader charge is not an oxidation state: in a salt it's usually smaller, and in an alloy it also counts how the atoms share the space.", "Our own script averages the atoms' charges, and gives any maximum of the density on a bond between two like atoms of a non-metal or metalloid to those atoms.", "Electrons between the atoms, as in an electride, count as an atom's unless the density has a maximum there.", "The values leave out spin–orbit coupling."], "structure": {"cell": {"a": 4.152, "c": 10.205}, "sites": [["Y", "2g", 0, 0.5, 0.2343], ["Cu", "1a", 0, 0, 0], ["Cu", "1b", 0.5, 0.5, 0], ["Cu", "2g", 0, 0.5, 0.6466], ["Ga", "1c", 0.5, 0.5, 0.5], ["Ga", "2g", 0, 0.5, 0.8771], ["Sn", "1d", 0, 0, 0.5]], "relaxed_in": "r²SCAN", "starting_structure": "a calculated one from the Alexandria database"}, "values": {"mean_charges_e": {"Y": 1.72, "Cu": -0.59, "Ga": -0.31, "Sn": -0.17}, "charges_of_unlike_sites_e": {"Cu1": -0.5, "Cu2": -0.5, "Cu3": -0.68, "Ga1": -0.16, "Ga2": -0.38}, "mean_basin_volumes_Å3": {"Y": 16.3, "Cu": 16.7, "Ga": 18.1, "Sn": 22.6}}, "ground_state": {"method": "r²SCAN", "program": "our DFT code", "energy_above_hull_meV_per_atom": 44, "magnetic_order": "none"}, "run_times": {"this_property": ["Our DFT code, r²SCAN single point with Bader charges (10 atoms, 486 k-points): 51 s on 4 vCPUs (AMD EPYC)."]}}